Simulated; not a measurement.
{"layers_of": "NH3", "formula": "H3N", "series": "Only the coverage changes.", "face": "IrSi(011)", "about": "Part of a network of reactions for the thermal atomic layer deposition of IrSi on itself. The slab was cut from the crystal at rev-vdW-DF2's lattice (a = 5.556, b = 3.295, c = 6.265 Å), and is 7.4 Å thick, with its lowest 50% of atoms held and Si outermost. In rev-vdW-DF2 it had the lowest surface energy, by only 1 to 3%, of 38 endings of 9 low-index faces that aren't polar, each in its smallest cell, at chemical potentials midway between those of the film's equilibria with its two neighbouring solids. In rev-vdW-DF2's tests of this slab with Cl, CO and an adatom, a finer k-mesh than the energies' moved an energy of adsorption by up to 0.03 eV (1.6%), and more held layers by 0.07 eV (4.1%), where the percentages are of those energies' mean size.", "method": "Plane-wave PAW DFT in our DFT code. rev-vdW-DF2 made the structures and vibrations, from starts that learned potentials proposed, and r²SCAN+rVV10, optB88-vdW and RPBE are single points on those structures. optB88-vdW is close kin to rev-vdW-DF2, so their agreement shows little. RPBE has no dispersion, so it binds large fragments too weakly, to the slab and to each other. A star marks what is adsorbed. Energies are electronic, with no zero-point energy unless they say so. PET-MAD ran with D3 dispersion. The slab is Ir48Si48, with its lowest 48 atoms held, in a cell of 1.57 nm² by 22.5 Å, with a dipole correction. Its k-mesh is 2×2 shifted for structures and 2×2 shifted for energies, which are extrapolated from a Gaussian smearing of 0.2 eV. Each energy had a search for lower electronic states. rev-vdW-DF2's also tested for a magnet, and the other methods have spin only where it found one. Each layer is the lowest that was found with every copy whole and touching the slab, and with no atom of the slab over about 1.8 Å from its site. It has to repeat with the cell, so an order that doesn't fit is missed. Copies may not come within bonding distance, of about 1.25 single bonds, except by metal, Si or B atoms, or as bare P. Nothing here tests a layer against breaking up, or against a compound of the film.", "known_errors": ["Against 9 binding energies of H, O and small molecules on Ru, Rh and Ir, derived from measurements, the mean absolute error was 0.33 eV (29% of the mean size) in rev-vdW-DF2, 0.49 (43%) in r²SCAN+rVV10, 0.33 (29%) in optB88-vdW and 0.29 (25%) in RPBE. In rev-vdW-DF2, all of them were too strong. RPBE's error is mostly that of NH₃ and two alkanes, which it binds too weakly or not at all. In rev-vdW-DF2, 7 differences between them of over 0.2 eV (0.61 on average) were 25% off, and 100% had the right sign. So rev-vdW-DF2 missed our pass mark (0.2 eV and 25%, with differences under 50% off and 85% right in sign). Trends between faces are barely tested. No measured case had a halogen, a precursor or a large ligand, or was on Mo or a compound.", "Against the 7 densest layers seen in vacuum on Ru and Rh, the mean absolute error was 0.10 of a layer (17% of the mean size) in rev-vdW-DF2, 0.14 (23%) in r²SCAN+rVV10, 0.10 (17%) in optB88-vdW and 0.08 (14%) in RPBE. Ours end where one more molecule binds by under 30 kT, partly at assumed temperatures, and Cl's and Br's were 56% and 31% too dense in rev-vdW-DF2, though slow sticking may limit the measured ones. Against 2 measured falls of binding with coverage on Ru, the mean absolute error was 0.18 eV (41% of the mean size) in rev-vdW-DF2, 0.15 (34%) in r²SCAN+rVV10, 0.18 (40%) in optB88-vdW and 0.07 (16%) in RPBE. So rev-vdW-DF2 met our pass mark (20% in the layers, and 0.2 eV and 50% in the falls). No measured case was of a large ligand, or on Mo or a compound.", "For 42 random fragments and faces, a search twice as long from another seed differed by 0.010 eV a copy on average over 216 counts (4% of their mean change with coverage), and 0.24 at worst, where no atom of the slab had moved by over 0.8 Å. Where one had, it was 0.037 eV a copy on average over 69 counts (11% of their mean change with coverage), and 0.23 at worst.", "In 54 random cases with no spin in the narrower cells, VASP's r²SCAN+rVV10 gave the changes in a copy's mean energy with coverage within 0.011 eV of this program's on average (2.4% of their mean size), and 0.05 eV at worst."], "search": "At each count the learned potential PET-MAD began 64 to 96 relaxations, of ordered and random arrangements and of changes to the lowest. Another learned potential also ranked the lowest, with short anneals. DFT relaxed up to 4 of each count, and a lower one may exist.", "reaction": "NH3(g) → NH3*", "how_to_read": "A further copy's energy is the mean for those added since the row before. Structures have z from the clean slab's highest atom, and leave out H. Distances between copies leave out H. Only the last listed copy vibrates, with everything else still, and it needn't be a typical one.", "clean_face_in_rev-vdW-DF2": {"sides_Å": [[13.18, 0.0], [-5.57, 11.94]], "repeats_of_its_smallest_cell": 4, "work_function_eV": 4.95, "highest_atoms_Å": "Si 3.93 8.14 -1.54; Si -0.75 11.13 -1.54; Si 8.62 5.16 -1.54; Si 0.13 2.17 -1.54; Si 5.28 11.49 -1.54; Si 6.16 2.53 -1.54; Si -3.21 8.50 -1.54; Si 1.47 5.52 -1.54; Ir 6.87 0.32 -0.82; Ir 2.18 3.30 -0.82; Ir 5.99 9.27 -0.82; Ir -2.50 6.29 -0.82; Ir 1.63 7.85 -0.82; Ir -3.06 10.84 -0.82; Ir 6.31 4.87 -0.82; Ir 11.00 1.88 -0.82; Ir 7.51 11.87 -0.60; Ir 8.39 2.92 -0.60; Ir -0.98 8.88 -0.60; Ir 3.71 5.90 -0.60; Ir 3.34 10.33 -0.60; Ir 4.22 1.38 -0.60; Ir 8.02 7.35 -0.60; Ir -0.47 4.36 -0.60; Si 1.00 10.04 0.00; Si 1.89 1.09 0.00; Si 5.69 7.06 0.00; Si 10.38 4.07 0.00; Si 9.12 0.68 0.00; Si 4.43 3.66 0.00; Si 8.24 9.63 0.00; Si -0.25 6.65 0.00"}, "layers": [{"copies": 1, "per_nm²": 0.6, "each_further_copy_eV": {"rev-vdW-DF2": -1.26, "r²SCAN+rVV10": -1.49, "optB88-vdW": -1.21, "RPBE": -0.83, "range": "0.66 eV, 55% of their mean size (0.28 eV without RPBE)", "signs": "agree"}, "in_rev-vdW-DF2": {"copies_by_their_bonds": {"N to 1 Si": 1}, "bonds_to_the_slab_Å": {"N–Si": "1.96"}, "mean_bader_charge_e": 0.02, "work_function_eV": 4.16, "largest_move_of_a_slab_atom_Å": 0.07, "the_last_copy's_wavenumbers_cm-1": "84 113 124 367 702 713 1243 1565 1569 3279 3388 3399", "structure_Å": "N 4.75 3.49 1.96"}}, {"copies": 4, "per_nm²": 2.5, "each_further_copy_eV": {"rev-vdW-DF2": -1.04, "r²SCAN+rVV10": -1.22, "optB88-vdW": -1.0, "RPBE": -0.59, "range": "0.63 eV, 65% of their mean size (0.22 eV without RPBE)", "signs": "agree"}, "mean_of_all_copies_eV": {"rev-vdW-DF2": -1.1, "r²SCAN+rVV10": -1.29, "optB88-vdW": -1.05, "RPBE": -0.65}, "in_rev-vdW-DF2": {"copies_by_their_bonds": {"N to 1 Si": 4}, "bonds_to_the_slab_Å": {"N–Si": "1.97"}, "to_the_nearest_other_copy_Å": "5.56", "mean_bader_charge_e": -0.03, "work_function_eV": 2.51, "largest_move_of_a_slab_atom_Å": 0.13, "the_last_copy's_wavenumbers_cm-1": "88 111 124 357 706 710 1201 1546 1553 3246 3359 3397", "structure_Å": "N 9.62 0.40 1.88; N 0.25 6.37 1.88; N 8.74 9.35 1.88; N 4.94 3.38 1.88"}}, {"copies": 6, "per_nm²": 3.8, "each_further_copy_eV": {"rev-vdW-DF2": -0.48, "r²SCAN+rVV10": -0.54, "optB88-vdW": -0.44, "RPBE": -0.01, "range": "0.53 eV, 144% of their mean size (0.10 eV without RPBE)", "signs": "too near zero to tell"}, "mean_of_all_copies_eV": {"rev-vdW-DF2": -0.89, "r²SCAN+rVV10": -1.04, "optB88-vdW": -0.85, "RPBE": -0.43}, "in_rev-vdW-DF2": {"copies_by_their_bonds": {"N to 1 Si": 6}, "bonds_to_the_slab_Å": {"N–Si": "1.97 to 2.02"}, "to_the_nearest_other_copy_Å": "4.11 to 5.06", "mean_bader_charge_e": -0.08, "work_function_eV": 2.07, "largest_move_of_a_slab_atom_Å": 0.15, "the_last_copy's_wavenumbers_cm-1": "51 106 126 310 652 671 1163 1519 1544 3193 3312 3368", "structure_Å": "N 5.18 3.26 1.84; N 8.98 9.23 1.84; N 0.16 6.40 1.91; N 9.53 0.43 1.91; N 1.33 1.40 1.90; N 5.13 7.37 1.90"}}, {"copies": 8, "per_nm²": 5.1, "each_further_copy_eV": {"rev-vdW-DF2": -0.44, "r²SCAN+rVV10": -0.47, "optB88-vdW": -0.41, "RPBE": 0.06, "range": "0.53 eV, 154% of their mean size (0.06 eV without RPBE)", "signs": "differ, but only by RPBE's"}, "mean_of_all_copies_eV": {"rev-vdW-DF2": -0.78, "r²SCAN+rVV10": -0.9, "optB88-vdW": -0.74, "RPBE": -0.31}, "in_rev-vdW-DF2": {"copies_by_their_bonds": {"N to 1 Si": 8}, "bonds_to_the_slab_Å": {"N–Si": "2.01"}, "to_the_nearest_other_copy_Å": "4.24", "mean_bader_charge_e": -0.13, "work_function_eV": 1.96, "largest_move_of_a_slab_atom_Å": 0.15, "the_last_copy's_wavenumbers_cm-1": "74 109 142 305 660 689 1180 1510 1532 3169 3282 3348", "structure_Å": "N 0.42 6.23 1.87; N 8.91 9.21 1.87; N 9.79 0.26 1.87; N 0.34 10.47 1.87; N 9.71 4.50 1.87; N 5.02 7.48 1.87; N 1.22 1.51 1.87; N 5.10 3.24 1.87"}}], "denser_layers": "With 9 copies PET-MAD's relaxations left no such layer: a copy rose out of contact with the slab (32 starts). DFT didn't try that count. So the last row is where the search ended, and a real layer may saturate before or after it.", "whether_the_methods_agree_on_further_copies": {"margin_eV": 0.05, "on_each_member's_sign": {"agree": 2, "disagree": 1, "too_close_to_tell": 1}, "on_each_pair's_order": {"agree": 5, "disagree": 0, "too_close_to_tell": 1}}, "at_equilibrium": {"about": "Which of these counts, or none, has the lowest free energy under 10 Pa of NH3 as an ideal gas. Every copy is given the last one's harmonic vibrations, or the nearest row's where that copy isn't bound as most are, with modes under 50 cm⁻¹ raised to that. The entropy of their arrangement is left out, so it's rough, and it says nothing of how fast the layer forms, or of whether it reacts instead.", "°C": [200, 300, 400], "copies": {"rev-vdW-DF2": [1, 0, 0], "r²SCAN+rVV10": [4, 1, 0], "optB88-vdW": [1, 0, 0], "RPBE": [0, 0, 0]}, "the_next_lowest_in_rev-vdW-DF2": ["0, at +0.10 eV a cell", "1, at +0.13 eV a cell", "1, at +0.35 eV a cell"]}, "doubts": ["Some of these results are doubtful; see the notes after them."], "notes_on_the_results": {"doubts": ["The layer of 8 had the program's warning on its electronic state: density in vacuum."]}, "run_times": ["a search for a fragment's layers with the learned potential PET-MAD (144 atoms): 2,107 s on 16 vCPUs (AMD EPYC).", "anneals by molecular dynamics, and relaxations with a learned potential, and not DFT, 4 runs (100 to 128 atoms): 113 to 151 s each on one shared H100.", "relaxations with a learned potential, and not DFT, 4 runs (100 to 128 atoms): 1 to 2 s each on one shared H100.", "rev-vdW-DF2 relaxation of a slab in our DFT code, 15 runs (96 to 128 atoms): 55 to 498 s each on 16 vCPUs (AMD EPYC).", "rev-vdW-DF2 single point on a slab in our DFT code, with a search for lower electronic states, 6 runs (96 to 128 atoms): 24 to 482 s each on 16 vCPUs (AMD EPYC).", "r²SCAN+rVV10 single point on a slab in our DFT code, with a search for lower electronic states, 5 runs (96 to 128 atoms): 126 to 244 s each on 16 vCPUs (AMD EPYC).", "optB88-vdW single point on a slab in our DFT code, with a search for lower electronic states, 5 runs (96 to 128 atoms): 24 to 59 s each on 16 vCPUs (AMD EPYC, Intel Xeon).", "RPBE single point on a slab in our DFT code, with a search for lower electronic states, 5 runs (96 to 128 atoms): 22 to 68 s each on 16 vCPUs (AMD EPYC).", "rev-vdW-DF2 force constants of an adsorbate by finite differences in our DFT code, 4 runs (100 to 128 atoms): 592 to 761 s each on 16 vCPUs (AMD EPYC)."]}